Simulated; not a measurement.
{"formula": "Ca4LaO(BO3)3", "space_group": "Cm", "property": "the elastic constants, and the bulk, shear and Young's moduli", "method": {"name": "small strains, starting from the crystal as relaxed in optB88-vdW", "program": "VASP 6.6.1", "run_in": "optB88-vdW", "as_run": ["VASP strained the relaxed crystal, in optB88-vdW."], "in_general": "The cell is strained slightly along each independent direction, its atoms are relaxed, and the elastic constants are read from the stresses, in the ground state's own method and magnetic order. The moduli are Hill's means for a dense polycrystal at 0 K. They say how a perfect crystal gives at first, and nothing of when it yields or breaks. Our DFT code, VASP or ABINIT gives the forces and stresses, and our own scripts fit the constants to them. Outside our DFT code they also relax the atoms, and they correct VASP's stress for its cutoff."}, "notes": ["VASP strained the relaxed crystal, in optB88-vdW."], "values": {"bulk_modulus_in_GPa": 100, "shear_modulus_in_GPa": 40, "Young's_modulus_in_GPa": 105}, "structure": {"cell": {"a": 8.149, "b": 16.104, "c": 3.622, "beta": 101.27}, "sites": [["Ca", "4b", 0, 0.1143, 0], ["Ca", "4b", 0.1288, 0.3182, 0.3368], ["La", "2a", 0.3537, 0, 0.6639], ["B", "2a", 0.7406, 0, 0.3757], ["B", "4b", 0.3132, 0.1958, 0.7578], ["O", "2a", 0.1725, 0, 0.0805], ["O", "2a", 0.567, 0, 0.2748], ["O", "4b", 0.1594, 0.1691, 0.5582], ["O", "4b", 0.3231, 0.2706, 0.9474], ["O", "4b", 0.3255, 0.425, 0.4254], ["O", "4b", 0.4561, 0.1481, 0.7621]], "relaxed_in": "optB88-vdW", "starting_structure": "a measured one from the Crystallography Open Database"}, "notes_on_the_results": {"notes": ["Elastic constants in GPa (atoms relaxed under strains of about 1%, x along a and y in the plane of a and b): C₁₁ = 155, C₁₂ = 66.7, C₁₃ = 83.3, C₂₂ = 162, C₂₃ = 65.4, C₃₃ = 156, C₄₄ = 31.3, C₅₅ = 39.2, C₆₆ = 46.8, C₁₅ = −1.2, C₂₅ = 0.7, C₃₅ = 5.4, C₄₆ = 6.0.", "A polycrystal, by Hill's mean: bulk modulus 100 GPa, shear modulus 39.8 GPa, Young's modulus 105 GPa, Poisson's ratio 0.32."]}, "run_times": {"this_calculation": ["The learned potential PET-OMat, finite-difference Hessian to precondition DFT's relaxation, 9 runs (18 atoms): 11 to 22 s each on 4 vCPUs, summing to 2.1 min.", "VASP, optB88-vdW relaxation in a fixed cell for the elastic constants, 9 runs (18 atoms, 81 k-points): from 2.1 min (3 steps) to 11 min (6 steps) on 32 vCPUs, summing to 50 min.", "Together these used 27 vCPU-hours."]}}